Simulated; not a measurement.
{"material": "amorphous SiO₂/largely crystalline HfO₂ with an oxide layer of 75% Nb and 25% Zr", "family": "dipole layers between amorphous silica and largely crystalline hafnia", "design": {"dopant": "Nb", "codopant": "Zr", "share": 25}, "added_cations_1e14_per_cm2": {"Nb": 5.44, "Zr": 1.81}, "method": "Learned potentials made this structure. NEP89 quenched the two films, and PET-MAD relaxed them, and then, with every mass set to 25 u, melted the middle of the stack at 5000 K, held it at 3200 K for 4.5 ps, cooled it to 1400 K in 9 ps and then to 100 K, and relaxed it. r²SCAN at 500 eV (PAW, Γ point, dipole correction) then relaxed it for up to 12 steps, towards 0.12 eV/Å. Atoms tagged 0 stayed where the potentials put them, and those tagged 2 moved as one body. The undoped stacks' and crystalline oxides' values were calculated beforehand in the DFT code, with the same PAW files. A threshold shift is the vacuum step of a blank, which is the same stack with a layer of HfO₂, less this stack's.", "check_against_measurements": "This method missed its check: for six elements, differences between mean shifts were 0.32 V off, where 0.25 was allowed and predicting no change gives 0.44. That supports a large change's direction, and not its size. The other quantities are unchecked. No measured shift was compared for Nb. No measured shift was compared for Zr.", "limits": "There is no silicon channel, gate metal or fixed charge, and the layer was put at the interface by hand. The potentials have no explicit long-range electrostatics. PET-MAD's energies favour large dipoles more than r²SCAN's do, so it probably exaggerates differences between layers. The slab's free faces can set its gap. The melt's height is fixed by an assumed volume for each oxide, which the added thickness mostly repeats.", "note": "This is one small glass. Its step scatters from glass to glass by 0.6 to 1.2 V, depending on the layer, so only the mean of many is a prediction. A state's shares are as the DFT code divides it among the atoms, and another division would give other shares.", "zero_of_the_shifts": "The blank only adds HfO₂ to HfO₂, which should shift nothing, yet its vacuum step lies 0.26 ± 0.05 V from that of the stack with no layer, for an unknown cause. So the zero of these shifts is unsure by about that much, and those from the blank were mostly more negative than the measured ones. This layer's mean shift is negative from the blank and positive from the stack with no layer, so the calculation doesn't show which way it moves a threshold.", "threshold_shift_of_all_cells_V": {"mean": -0.156, "standard_error": 0.06, "cells": 126, "mean_from_the_stack_with_no_layer": 0.112}, "r2SCAN": {"vacuum_step_hafnia_less_silica_eV": -1.001, "slab_gap_eV": 3.457, "highest_filled_state_shares": {"O": 0.95, "Si": 0.0, "Hf": 0.04, "Nb": 0.0, "Zr": 0.0}, "lowest_empty_state_shares": {"O": 0.31, "Si": 0.01, "Hf": 0.02, "Nb": 0.64, "Zr": 0.01}, "threshold_shift_V": -0.492, "largest_force_left_eV_per_angstrom": 0.781, "dopants": {"Nb": {"effective_coordination_number": 4.38, "oxygen_bond_angstrom": 1.893, "share_of_its_oxygens_on_Si": 0.36, "share_of_its_oxygens_on_Hf": 0.4}, "Zr": {"effective_coordination_number": 5.74, "oxygen_bond_angstrom": 2.09, "share_of_its_oxygens_on_Si": 0.25, "share_of_its_oxygens_on_Hf": 0.67}}, "Si_O_Si_bridges": 42, "oxygens_on_one_Si": 13, "O_O_bonds": 0}, "HSE06_on_that_structure": {"vacuum_step_hafnia_less_silica_eV": -1.052, "slab_gap_eV": 4.567}, "structure_from_the_learned_potentials": {"cell_angstrom": [10.5, 10.5, 30.0], "elements": "O Si Si O O Si Si O O Si O O Si O O O O O Si O O O O O O O O O Si O O Si O O O Si Si O O O Si O O O Si O O Si O O Si Si Si O Si O O O O Si O O Si Si Si O Si Si O O O O Hf Hf O Hf Hf O O O Hf Hf O O O O O O O O O O Hf O O O Hf Hf Hf O O O O O O Hf O Hf O O O O O O O O O Hf Hf Hf O O O Hf O O O Hf O O Hf Hf Hf O O Hf O O Hf O O Hf O Hf Nb Nb O O Zr Nb O O O O O O Zr O Nb O O Nb O O O O O O Nb O O", "tags": "100010111110100100110000101010101110111100001000010111000110101000100110121112112212122212122221121221112221121211222221211111121211212222111122111111111111111111111111111", "positions_angstrom": [[10.139, 0.091, 10.091], [2.773, 7.508, 6.269], [5.548, 6.995, 7.073], [3.584, 1.217, 8.014], [2.396, 0.556, 10.317], [3.217, 6.475, 8.78], [10.02, 5.328, 10.817], [1.872, 2.37, 14.257], [4.82, 10.499, 10.125], [4.659, 10.263, 11.73], [8.313, 2.484, 9.397], [2.497, 7.604, 7.869], [4.024, 2.442, 16.867], [8.548, 8.969, 6.111], [0.393, 4.509, 6.848], [6.276, 5.948, 16.787], [6.854, 7.806, 7.585], [10.115, 5.268, 9.211], [3.768, 1.099, 9.581], [3.459, 9.148, 11.806], [9.142, 8.653, 8.682], [6.147, 5.694, 6.312], [2.276, 0.732, 5.882], [8.913, 0.657, 7.649], [1.029, 5.001, 11.385], [10.33, 0.14, 5.504], [10.35, 1.67, 12.173], [8.212, 4.478, 7.555], [10.186, 0.16, 11.723], [4.796, 1.503, 5.732], [9.214, 3.968, 11.364], [2.027, 4.667, 6.802], [2.728, 6.576, 10.324], [8.756, 10.048, 12.211], [4.418, 2.494, 10.036], [0.05, 9.358, 9.102], [5.223, 3.871, 9.795], [4.155, 1.094, 12.56], [6.164, 10.087, 12.26], [2.756, 7.844, 15.711], [6.69, 4.342, 7.012], [7.545, 0.778, 5.388], [4.416, 7.71, 6.117], [2.776, 3.269, 6.392], [7.447, 0.255, 11.549], [5.593, 3.934, 8.155], [2.401, 5.958, 5.834], [9.656, 5.201, 7.664], [9.346, 6.672, 7.053], [7.522, 1.872, 11.849], [8.824, 0.057, 6.116], [2.868, 5.294, 11.426], [2.061, 9.6, 11.069], [1.219, 8.655, 10.025], [1.202, 10.078, 6.209], [2.55, 5.073, 8.29], [4.798, 6.534, 8.434], [9.299, 6.517, 11.613], [4.283, 4.878, 10.623], [6.364, 1.635, 6.145], [6.642, 4.02, 10.596], [6.475, 1.238, 7.727], [7.925, 3.085, 10.85], [3.366, 1.736, 6.499], [7.773, 1.135, 8.711], [0.888, 9.844, 7.8], [9.851, 7.571, 15.636], [8.456, 7.984, 7.377], [6.737, 3.186, 5.9], [0.375, 7.01, 14.421], [7.434, 0.117, 9.928], [1.851, 8.677, 5.616], [4.704, 8.46, 20.483], [4.627, 2.155, 24.186], [4.594, 7.099, 18.918], [9.944, 0.575, 19.567], [1.095, 3.279, 20.465], [2.876, 1.007, 24.61], [8.528, 7.823, 14.759], [9.948, 3.915, 17.368], [2.874, 10.073, 23.083], [6.379, 10.071, 23.081], [8.026, 6.959, 18.86], [4.627, 3.408, 22.604], [10.072, 7.214, 20.168], [6.379, 8.698, 24.551], [9.877, 8.697, 24.562], [8.138, 8.66, 22.6], [2.924, 6.183, 12.862], [2.875, 6.259, 24.611], [4.538, 4.572, 19.051], [4.627, 0.684, 22.795], [9.874, 4.817, 23.087], [8.126, 5.936, 22.791], [6.378, 1.006, 24.609], [2.868, 4.541, 20.996], [8.141, 3.251, 20.505], [4.626, 7.406, 24.183], [6.414, 0.494, 19.006], [1.119, 8.66, 22.6], [8.129, 3.41, 22.602], [9.87, 6.571, 16.882], [1.174, 4.872, 19.095], [6.424, 9.772, 20.915], [1.126, 0.687, 22.794], [2.873, 4.819, 23.089], [4.625, 5.933, 22.796], [0.804, 3.292, 15.993], [1.051, 1.746, 19.069], [6.378, 3.448, 24.557], [6.384, 7.262, 20.68], [8.129, 0.687, 22.791], [2.107, 5.014, 15.559], [9.771, 4.522, 20.777], [1.126, 3.408, 22.607], [2.872, 8.699, 24.551], [6.376, 6.258, 24.61], [8.129, 2.154, 24.185], [6.376, 4.82, 23.086], [2.832, 0.576, 19.189], [4.628, 8.658, 22.6], [6.321, 2.014, 20.319], [6.402, 4.534, 20.926], [2.964, 5.856, 19.376], [5.022, 3.685, 16.651], [9.925, 9.669, 21.014], [8.569, 1.936, 18.94], [8.128, 7.406, 24.182], [9.896, 1.994, 20.99], [9.872, 3.446, 24.561], [8.163, 8.33, 20.408], [1.167, 8.35, 20.493], [1.123, 7.407, 24.184], [2.715, 10.307, 17.196], [9.873, 6.254, 24.612], [9.877, 10.068, 23.085], [9.876, 1.003, 24.612], [1.124, 5.934, 22.796], [4.649, 3.211, 20.489], [1.871, 7.446, 18.451], [0.99, 9.726, 18.941], [9.654, 5.623, 18.661], [2.876, 3.448, 24.562], [1.126, 2.153, 24.189], [8.021, 6.866, 13.115], [2.145, 6.482, 14.551], [4.174, 1.668, 15.408], [2.868, 7.241, 20.839], [6.3, 5.894, 19.071], [3.73, 2.505, 13.74], [7.0, 1.23, 17.182], [8.2, 9.867, 19.056], [7.893, 4.404, 18.779], [2.984, 2.072, 20.58], [4.838, 3.954, 14.08], [0.978, 9.838, 12.264], [0.725, 3.302, 12.755], [10.414, 4.051, 14.313], [6.177, 4.685, 15.492], [4.43, 1.773, 18.331], [7.147, 5.439, 13.922], [8.449, 2.466, 17.031], [9.869, 1.696, 16.181], [7.622, 3.553, 15.728], [4.703, 9.902, 19.044], [2.839, 9.829, 20.856], [0.126, 8.938, 16.166], [2.774, 3.72, 12.282], [1.762, 8.787, 17.11], [6.712, 7.619, 12.347], [2.459, 2.798, 17.007]]}, "structure_after_r2SCAN": {"cell_angstrom": [10.5, 10.5, 30.0], "elements": "O Si Si O O Si Si O O Si O O Si O O O O O Si O O O O O O O O O Si O O Si O O O Si Si O O O Si O O O Si O O Si O O Si Si Si O Si O O O O Si O O Si Si Si O Si Si O O O O Hf Hf O Hf Hf O O O Hf Hf O O O O O O O O O O Hf O O O Hf Hf Hf O O O O O O Hf O Hf O O O O O O O O O Hf Hf Hf O O O Hf O O O Hf O O Hf Hf Hf O O Hf O O Hf O O Hf O Hf Nb Nb O O Zr Nb O O O O O O Zr O Nb O O Nb O O O O O O Nb O O", "tags": "100010111110100100110000101010101110111100001000010111000110101000100110121112112212122212122221121221112221121211222221211111121211212222111122111111111111111111111111111", "positions_angstrom": [[10.17, 0.114, 10.088], [2.773, 7.508, 6.269], [5.548, 6.995, 7.073], [3.584, 1.217, 8.014], [2.44, 0.515, 10.283], [3.217, 6.475, 8.78], [10.063, 5.332, 10.794], [2.077, 2.482, 14.195], [4.845, 10.375, 10.039], [4.695, 10.154, 11.65], [8.343, 2.478, 9.406], [2.497, 7.604, 7.869], [4.543, 2.514, 16.492], [8.548, 8.969, 6.111], [0.393, 4.509, 6.848], [6.495, 6.005, 16.18], [6.854, 7.806, 7.585], [10.115, 5.268, 9.211], [3.826, 1.042, 9.565], [3.482, 9.059, 11.74], [9.142, 8.653, 8.682], [6.147, 5.694, 6.312], [2.276, 0.732, 5.882], [8.913, 0.657, 7.649], [1.062, 4.963, 11.329], [10.33, 0.14, 5.504], [10.353, 1.685, 12.234], [8.212, 4.478, 7.555], [10.226, 0.183, 11.722], [4.796, 1.503, 5.732], [9.239, 4.01, 11.391], [2.027, 4.667, 6.802], [2.74, 6.567, 10.322], [8.79, 10.042, 12.182], [4.562, 2.4, 10.036], [0.05, 9.358, 9.102], [5.276, 3.826, 9.78], [4.119, 1.003, 12.386], [6.175, 10.128, 12.269], [2.606, 7.913, 15.071], [6.69, 4.342, 7.012], [7.545, 0.778, 5.388], [4.416, 7.71, 6.117], [2.776, 3.269, 6.392], [7.468, 0.27, 11.556], [5.593, 3.934, 8.155], [2.401, 5.958, 5.834], [9.656, 5.201, 7.664], [9.346, 6.672, 7.053], [7.57, 1.886, 11.859], [8.824, 0.057, 6.116], [2.903, 5.23, 11.339], [2.082, 9.571, 11.044], [1.203, 8.632, 10.022], [1.202, 10.078, 6.209], [2.55, 5.073, 8.29], [4.798, 6.534, 8.434], [9.412, 6.649, 11.385], [4.302, 4.848, 10.524], [6.364, 1.635, 6.145], [6.679, 4.023, 10.591], [6.475, 1.238, 7.727], [7.967, 3.101, 10.857], [3.366, 1.736, 6.499], [7.773, 1.135, 8.711], [0.888, 9.844, 7.8], [9.88, 7.793, 15.181], [8.456, 7.984, 7.377], [6.737, 3.186, 5.9], [0.289, 7.228, 13.904], [7.437, 0.133, 9.936], [1.851, 8.677, 5.616], [4.896, 8.493, 19.816], [4.859, 2.181, 23.528], [4.797, 7.171, 18.242], [10.147, 0.679, 18.885], [1.331, 3.337, 19.81], [3.108, 1.033, 23.952], [8.444, 8.039, 14.477], [10.028, 3.997, 16.902], [3.106, 10.098, 22.425], [6.611, 10.097, 22.423], [8.224, 7.088, 18.225], [4.859, 3.434, 21.947], [10.28, 7.277, 19.587], [6.611, 8.724, 23.893], [10.109, 8.723, 23.905], [8.37, 8.686, 21.942], [2.982, 5.959, 12.832], [3.106, 6.285, 23.954], [4.773, 4.636, 18.406], [4.859, 0.709, 22.138], [10.106, 4.843, 22.429], [8.358, 5.962, 22.134], [6.61, 1.032, 23.952], [3.088, 4.602, 20.307], [8.348, 3.312, 19.864], [4.858, 7.432, 23.525], [6.664, 0.568, 18.406], [1.35, 8.686, 21.942], [8.361, 3.436, 21.945], [10.112, 6.721, 16.366], [1.398, 4.865, 18.379], [6.67, 9.825, 20.244], [1.358, 0.713, 22.136], [3.105, 4.845, 22.432], [4.857, 5.959, 22.139], [1.251, 3.478, 16.013], [1.246, 1.898, 18.302], [6.61, 3.474, 23.9], [6.582, 7.324, 20.051], [8.361, 0.712, 22.133], [2.318, 5.297, 15.874], [10.018, 4.586, 20.138], [1.357, 3.434, 21.949], [3.104, 8.725, 23.893], [6.608, 6.284, 23.952], [8.361, 2.179, 23.527], [6.608, 4.846, 22.429], [3.079, 0.637, 18.557], [4.86, 8.684, 21.942], [6.602, 2.058, 19.788], [6.589, 4.585, 20.3], [3.171, 5.917, 18.648], [5.716, 3.557, 16.251], [10.15, 9.752, 20.352], [8.729, 2.031, 18.278], [8.36, 7.432, 23.525], [10.139, 2.055, 20.317], [10.104, 3.471, 23.903], [8.379, 8.42, 19.769], [1.388, 8.417, 19.84], [1.355, 7.432, 23.526], [2.898, 10.416, 16.562], [10.105, 6.28, 23.954], [10.109, 10.094, 22.427], [10.108, 1.028, 23.954], [1.356, 5.96, 22.138], [4.888, 3.256, 19.834], [2.046, 7.587, 17.841], [1.218, 9.87, 18.343], [9.828, 5.724, 18.127], [3.108, 3.474, 23.904], [1.358, 2.179, 23.531], [8.095, 7.167, 12.742], [1.92, 6.29, 14.342], [4.508, 1.653, 15.09], [3.078, 7.269, 20.152], [6.508, 5.975, 18.462], [3.88, 2.471, 13.514], [7.304, 1.213, 16.503], [8.452, 9.943, 18.411], [8.077, 4.559, 18.256], [3.176, 2.127, 19.92], [4.997, 3.946, 13.74], [1.022, 9.864, 12.245], [0.863, 3.303, 12.697], [11.099, 4.531, 14.214], [6.474, 4.728, 14.921], [4.876, 1.81, 17.934], [7.235, 5.648, 13.352], [8.681, 2.494, 16.314], [10.23, 1.824, 15.646], [8.026, 3.653, 14.953], [4.933, 9.95, 18.406], [3.068, 9.873, 20.2], [0.138, 9.169, 15.706], [2.805, 3.584, 12.034], [1.856, 8.942, 16.503], [6.844, 7.814, 11.786], [3.023, 2.942, 16.737]]}, "run_times": ["melt and quench of 2 cells with the learned potential PET-MAD, 64 runs (171 atoms): 4,089 to 6,558 s each on 4 vCPUs (AMD EPYC).", "r²SCAN relaxation, 128 runs (171 atoms): 105 to 1,025 s each on 16 vCPUs (AMD EPYC, Intel Xeon).", "HSE06 single point, 4 runs (171 atoms): 503 to 756 s each on 16 vCPUs (AMD EPYC)."]}